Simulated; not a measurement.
{"formula": "Rb2AuH3", "space_group": "C2/c", "property": "refractive index and optical absorption", "method": {"name": "r²SCAN by independent particles, moved to HSE06's gap, without excitons, local fields, phonons or spin–orbit coupling", "program": "dft", "known_error": "In our tests on 54 crystals with direct gaps over 1.2 eV, it missed the refractive index measured below the gap by 3% on average, while Abbe numbers were about a quarter too high, and absorption near the edge was often only half the measured."}, "notes": ["If p, d or f levels of Au form a band edge, spin–orbit coupling mixes them, which can brighten a weak or forbidden transition, though not one that parity forbids, and can shrink the spread between polarisations.", "The onsets share the error of HSE06's gap. In our tests on 150 semiconductors to which it gave 1 to 4 eV, HSE06 missed the measured gap by 0.3 eV on average, and was up to about 1 eV too narrow in ionic ones.", "Coordinates of k are in the reciprocal axes of the conventional cell.", "The remaining notes are on the crystal's structure and ground state.", "The gap in r²SCAN is typically 20 to 30% too narrow, by our tests."], "caution": "Some of these results are doubtful; see the notes after them.", "values": {"refractive_index_at_long_wavelengths": 1.92, "electronic_permittivity": 3.68, "refractive_index_at_589_nm": 2.1, "refractive_index_at_589_nm_by_polarisation": {"nearly perpendicular to the bc plane": 1.94, "at 3° from c": 2.03, "along b": 2.31}, "birefringence_at_long_wavelengths": 0.194, "birefringence_at_589_nm": 0.361, "abbe_number": null, "onset_of_direct_absorption_at_1_per_μm_eV": 1.99, "onset_above_band_gap_eV": 0.16, "onset_of_direct_absorption_at_10_per_μm_eV": 3.04, "direct_absorption_at_589_nm_per_μm": 1.3, "efficiency_of_an_ideal_solar_cell_0.5_μm_thick_by_direct_absorption_percent": 20.6}, "structure": {"cell": {"a": 11.166, "b": 7.189, "c": 7.997, "beta": 121.07}, "sites": [["Rb", "8f", 0.1659, 0.1768, 0.1854], ["Au", "4e", 0, 0.5601, 0.25], ["H", "4e", 0, 0.8276, 0.25], ["H", "8f", 0.16, 0.4899, 0.9356]], "relaxed_in": "r²SCAN", "starting_structure": "a calculated one from the Alexandria database"}, "ground_state": {"method": "r²SCAN", "program": "dft", "energy_above_hull_meV_per_atom": 42, "magnetic_order": "none"}, "notes_on_the_results": {"notes": ["Every transition is moved up by 0.44 eV, which makes the least direct gap 1.87 eV, as in HSE06. The band gap in HSE06 is 1.83 eV, and without phonons nothing is absorbed between the two.", "The transition across r²SCAN's least direct gap, at the zone-boundary point k = (1, 0, 0), is weak: its Kane energy 2|p|²/m is 0.52 eV, as a mean over polarisations. The first transition at that point whose mean Kane energy is 1 eV or more lies 1.78 eV higher.", "Some polarisation reaches 1 per μm at 1.87 eV, and at 2.83 eV all of them do, a spread of 0.96 eV. The first polarisation lies at 14° from c and the last nearly perpendicular to the bc plane, 82° apart.", "Up to 9 eV, the mean ε₂, smoothed by 0.1 eV, has peaks of 3.0 at 4.4 eV and 3.5 at 6.1 eV.", "Light of 589 nm lies above the direct gap, so the index there is the real part of a complex one, which we haven't tested and which can change fast with the wavelength. The mean index rises by 0.0835 from 656 to 486 nm, for an Abbe number of 13.2, which doesn't count, since the crystal absorbs at or near those wavelengths.", "Sunlight (AM1.5G) offers 19.0 mA/cm² above the band gap of 1.83 eV, of which a film 500 nm thick on a mirror, with no reflection at its front, absorbs 14.7. With only the radiative loss of a perfect absorber with that gap, a film's efficiency would be 20.6%."]}, "run_times": {"this_property": ["HSE06 single point with band energies (12 atoms, 60 k-points, bands at 5 k-points): 22 s on 16 vCPUs (Intel Xeon).", "r²SCAN single point with independent-particle optics (12 atoms, 60 k-points, 92 bands, k·p interpolation between the k-points): 59 s on 4 vCPUs (Intel Xeon).", "r²SCAN single point with independent-particle optics (12 atoms, 60 k-points, 1 k-point for the optics, 18 empty bands): 19 s on 4 vCPUs (Intel Xeon).", "Together these used 11 vCPU-minutes."]}}